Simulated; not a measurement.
{"formula": "Pd6As2Se", "space_group": "C2/m", "property": "electric field gradients and quadrupole couplings", "method": {"name": "r²SCAN", "program": "dft", "known_error": "In our tests on 74 crystals, 83 quadrupole couplings of various elements lay typically 10% from the measured ones, and within 25% four times in five, though small ones can be far off."}, "notes": ["The gradients are for atoms at rest. Vzz is the tensor's principal value of largest size. A coupling is the size of eQVzz/h, for the isotope's tabulated quadrupole moment Q (Stone, IAEA, INDC(NDS)-0833, 2021). A site's number counts its element's sites in the structure's order."], "caution": "Some of these results are doubtful; see the notes after them.", "values": {"sites": {"Pd1": {"Vzz_1e21_V_per_m2": null}, "Pd2": {"Vzz_1e21_V_per_m2": null}, "Pd3": {"Vzz_1e21_V_per_m2": null}, "As": {"Vzz_1e21_V_per_m2": 3.28, "asymmetry": 0.31, "Vzz_axis": "at 50° to its shortest bond (to Pd)", "isotope": "75As", "quadrupole_coupling_size_MHz": 24.6, "highest_NQR_line_MHz": 12.5}, "Se": {"Vzz_1e21_V_per_m2": -21.6, "asymmetry": 0.22}}}, "structure": {"cell": {"a": 8.651, "b": 3.748, "c": 9.059, "beta": 94.03}, "sites": [["Pd", "4i", 0.0348, 0, 0.2968], ["Pd", "4i", 0.3083, 0, 0.123], ["Pd", "4i", 0.3518, 0, 0.4454], ["As", "4i", 0.2666, 0, 0.7078], ["Se", "2a", 0, 0, 0]], "relaxed_in": "r²SCAN", "starting_structure": "a calculated one from the Alexandria database"}, "ground_state": {"method": "r²SCAN", "program": "dft", "energy_above_hull_meV_per_atom": 90, "magnetic_order": "none"}, "notes_on_the_results": {"notes": ["In 10²¹ V/m², Vzz comes out as −3.43 (asymmetry 0.12) at Pd1, −3.37 (asymmetry 0.55) at Pd2 and −6.08 (asymmetry 0.04) at Pd3. That isn't given as a value, since it's what is left of large parts that cancel, on which our codes have disagreed.", "By Löwdin's projections, As's p orbital along the axis of Vzz holds 1.11 electrons, and the two across it 1.15 each on average. These counts move charge from anions to cations, so they compare only between sites with like neighbours, and to about 0.03 electron. In our tests an imbalance of under 0.2 electron followed the gradient poorly.", "At Se, a coarser mesh of k-points may change the gradient by up to a quarter, or by 0.04 × 10²¹ V/m² where it is small."]}, "run_times": {"this_property": ["r²SCAN single point with electric field gradients, 2 runs (9 atoms): 20 s (1,440 k-points) and 36 s (2,904 k-points) on 16 vCPUs (AMD EPYC).", "r²SCAN single point (9 atoms, 648 k-points): 16 s on 16 vCPUs (AMD EPYC).", "Together these used 19 vCPU-minutes."]}}